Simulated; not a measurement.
{"formula": "YMnSi", "space_group": "P4/nmm", "property": "Raman spectrum", "method": {"name": "harmonic modes at Γ, from force constants by displacements in r²SCAN", "program": "The DFT code, with our own scripts for the modes and their symmetries", "known_error": "In our tests on 8 metals, half of 23 measured Raman lines were met within 2.1%, but three were 13 to 15% off."}, "notes": ["Only a few kinds of bond are examined in naming a mode's motion, so it may also stretch others.", "The lines' areas aren't calculated.", "Scattering by magnons is left out.", "The k-points can move a metal's low modes far: in our tests a denser mesh raised one by half in one metal, and made a large imaginary one real in another.", "The remaining notes are on the crystal's structure and ground state.", "r²SCAN can give a metal moments that are too large, or that the real one lacks, and can choose the wrong order.", "r²SCAN's large moments on Mn made several metals' volumes over 5% too large in our tests."], "caution": "Some of these results are doubtful; see the notes after them.", "values": {"lines_allowed_by_symmetry": 6, "strongest_line_cm-1": null, "strongest_line_percent_of_area": null, "strongest_line_efficiency_1e-9_per_cm_per_sr": null, "total_efficiency_1e-9_per_cm_per_sr": null, "lines": [{"frequency_cm-1": 126, "symmetry": "Eg", "kinetic_energy_and_motion": "Y 78%"}, {"frequency_cm-1": 148, "symmetry": "A1g", "kinetic_energy_and_motion": "Y 100%"}, {"frequency_cm-1": 174, "symmetry": "Eg", "kinetic_energy_and_motion": "Mn 77%, Y 16%"}, {"frequency_cm-1": 211, "symmetry": "B1g", "kinetic_energy_and_motion": "Mn 100%"}, {"frequency_cm-1": 267, "symmetry": "A1g", "kinetic_energy_and_motion": "Si 100%; stretches Mn–Si"}, {"frequency_cm-1": 307, "symmetry": "Eg", "kinetic_energy_and_motion": "Si 78%, Mn 15%; stretches Mn–Si"}], "optical_modes_by_where_symmetry_allows_them": {"Raman": "2A1g + B1g + 3Eg", "infrared": "2A2u + 2Eu"}}, "structure": {"origin_choice": 2, "cell": {"a": 4.025, "c": 7.154}, "sites": [["Y", "2c", 0.25, 0.25, 0.3459], ["Mn", "2a", 0.75, 0.25, 0], ["Si", "2c", 0.25, 0.25, 0.78]], "relaxed_in": "r²SCAN", "starting_structure": "a calculated one from the Materials Project"}, "ground_state": {"method": "r²SCAN", "program": "dft", "energy_above_hull_meV_per_atom": 0, "magnetic_order": "antiferromagnetic"}, "notes_on_the_results": {"notes": ["In r²SCAN the crystal has no gap, so any laser would be in resonance.", "A separate calculation of its harmonic spectrum, by frozen waves, found no imaginary mode at its own wavevectors."]}, "run_times": {"this_property": ["r²SCAN finite-difference Γ-point phonons with their ground state (6 atoms, 720 k-points, spin-polarised): 3.5 min on 16 vCPUs (AMD EPYC)."]}}